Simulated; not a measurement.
{"formula": "SmMn6Sn6", "space_group": "P6/mmm", "property": "Mössbauer parameters", "of": {"nucleus": "119Sn"}, "method": {"name": "r²SCAN", "program": "our DFT code", "known_error": "In our tests its isomer shifts missed 27 measured ones by 0.12 mm/s on average, and its splittings were typically a quarter off, and too large for tin(II)."}, "notes": ["The parameters are for atoms at rest. Velocities are for the γ ray of 23.87 keV. The splitting has the sign of eQVzz, for the excited level's tabulated quadrupole moment Q of −132 mb (Stone, IAEA, INDC(NDS)-0833, 2021). A site's number counts its element's sites in the structure's order.", "The hyperfine field rests on the calculated magnetic order, leaves out its orbital and dipolar parts, and isn't given as a value. At Sb in Pd₂MnSb it was 15% too large (Phys. Rev. C 13, OSTI 7362589).", "The isomer shift is against CaSnO₃ or SnO₂, from the density at the nucleus by a straight line that is fitted to the measured shifts of 27 sites. How well it ranks similar crystals hasn't been tested. Any hyperfine field from the 4f moments of Sm is left out.", "Spin–orbit coupling is left out, which can move the gradients at and beside Sn. In our tests it moved some heavy elements' by next to nothing, and Bi's in Bi₂Se₃ by over half.", "The gradients are those of the magnetic state, whose order, uneven filling of the orbitals or slight distortion can give a site a gradient or an asymmetry that the structure's symmetry forbids.", "The remaining notes are on the crystal's structure and ground state.", "Sm is calculated as trivalent, with its 4f electrons held in the core, so their moment and levels are left out. Its PAW file is pslibrary's, regenerated with an added f projector that was set by agreement with VASP.", "The ground state's values with spin–orbit coupling are our DFT code's without it, plus the changes that VASP finds in r²SCAN, since our DFT code can't add it with our PAW files that hold 4f electrons in the core.", "r²SCAN can give a metal moments that are too large, or that the real one lacks, and can choose the wrong order.", "r²SCAN's large moments on Mn made several metals' volumes over 5% too large in our tests."], "caution": "The crystal's structure or ground state is in some doubt; see the notes after the results.", "values": {"sites": {"Sn1": {"isomer_shift_mm_per_s": 1.78, "quadrupole_splitting_mm_per_s": 0.81, "Vzz_1e21_V_per_m2": -9.79, "asymmetry": 0, "Vzz_axis": "along c", "contact_hyperfine_field_T": null}, "Sn2": {"isomer_shift_mm_per_s": 2.04, "quadrupole_splitting_mm_per_s": 1.49, "Vzz_1e21_V_per_m2": -18.0, "asymmetry": 0, "Vzz_axis": "along c", "contact_hyperfine_field_T": null}, "Sn3": {"isomer_shift_mm_per_s": 2.01, "quadrupole_splitting_mm_per_s": 0.32, "Vzz_1e21_V_per_m2": -3.86, "asymmetry": 0, "Vzz_axis": "along c (along its bonds to Sm and Sn)", "contact_hyperfine_field_T": null}}, "mean_isomer_shift_mm_per_s": 1.95}, "structure": {"cell": {"a": 5.715, "c": 9.17}, "sites": [["Sm", "1a", 0, 0, 0], ["Mn", "6i", 0.5, 0, 0.2472], ["Sn", "2c", "1/3", "2/3", 0], ["Sn", "2d", "1/3", "2/3", 0.5], ["Sn", "2e", 0, 0, 0.3374]], "relaxed_in": "r²SCAN", "starting_structure": "a calculated one from the Materials Project"}, "ground_state": {"method": "r²SCAN", "program": "our DFT code", "energy_above_hull_meV_per_atom": 7, "magnetic_order_without_4f_moments": "ferromagnetic", "kind_of_order_is_decided_in_this_method": false}, "notes_on_the_results": {"notes": ["At Sn1 the calculation gives a contact hyperfine field of −12.4 T, counted as positive along the crystal's net spin moment.", "At Sn2 the calculation gives a contact hyperfine field of −1.8 T, counted as positive along the crystal's net spin moment.", "At Sn3 the calculation gives a contact hyperfine field of +12.0 T, counted as positive along the crystal's net spin moment.", "By Löwdin's projections, Sn1's valence shell holds 1.45 s and 3.24 p electrons, of which the p orbital along the axis of Vzz holds 1.21 electrons, and the two across it 1.02 each on average; Sn2's valence shell holds 1.57 s and 2.95 p electrons, of which the p orbital along the axis of Vzz holds 1.19 electrons, and the two across it 0.88 each on average; Sn3's valence shell holds 1.54 s and 3.06 p electrons, of which the p orbital along the axis of Vzz holds 0.98 electrons, and the two across it 1.04 each on average. These counts move charge from anions to cations, so they compare only between sites with like neighbours, and to about 0.03 electron. In our tests such counts followed large changes of a gradient, but not always those of about 10%. In a few test crystals an s electron was worth about +3.6 mm/s of shift, and a p electron −0.4.", "The remaining notes are on the crystal's structure and ground state.", "The magnetic order is undecided, since the lowest states are too close to rank with confidence."]}, "run_times": {"this_property": ["Our DFT code, r²SCAN single point with electric field gradients, 2 runs (13 atoms, spin-polarised): 31 s (486 k-points) and 35 s (847 k-points) on 16 vCPUs (AMD EPYC).", "Our DFT code, r²SCAN single point (13 atoms, 600 k-points, spin-polarised): 35 s on 16 vCPUs (AMD EPYC).", "Together these used 27 vCPU-minutes."]}}